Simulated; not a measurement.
{"formula": "Rb3YbF6", "space_group": "P2_1/c", "property": "band gap", "method": {"name": "HSE06, without phonons or spin–orbit coupling", "program": "dft", "known_error": "We have no test on such magnets, and in our tests on 44 magnetic insulators of 3d metals HSE06 missed the measured gap by 0.7 eV on average."}, "notes": ["Spin–orbit coupling, which is left out, splits a partly filled f shell, and may change this gap markedly.", "Coordinates of k are in the reciprocal axes of the conventional cell.", "The remaining notes are on the crystal's structure and ground state.", "r²SCAN binds trivalent Yb too weakly, by about 0.6 eV for each Yb atom beyond its usual error, and divalent YbCl₂ by 0.4, in our tests against measurement. It also puts Yb's filled 4f levels too high, which narrows the gap of a compound of divalent Yb or closes it.", "r²SCAN can choose the wrong magnetic order, or give one to a crystal that really has none."], "caution": "The crystal's structure or ground state is in some doubt; see the notes after the results.", "values": {"band_gap_eV": 6.79, "gap_type": "direct", "valence_top_at": "Γ", "conduction_bottom_at": "Γ", "least_direct_gap_eV": 6.79, "band_gap_with_spin_orbit_eV": null}, "structure": {"cell": {"a": 6.54, "b": 6.781, "c": 11.243, "beta": 124.7}, "sites": [["Rb", "2a", 0, 0, 0], ["Rb", "4e", 0.2287, 0.0492, 0.7459], ["Yb", "2d", 0.5, 0, 0.5], ["F", "4e", 0.1911, 0.1764, 0.4538], ["F", "4e", 0.2616, 0.7457, 0.432], ["F", "4e", 0.3906, 0.0554, 0.2836]], "relaxed_in": "r²SCAN", "starting_structure": "a guess, made by putting other elements into another crystal's structure, and relaxing or resizing it with learned potentials"}, "ground_state": {"method": "r²SCAN", "program": "dft", "energy_above_hull_meV_per_atom": 0, "band_gap_eV": 1.23, "band_gap_with_spin_orbit_eV": 0.9, "magnetic_order": "ferromagnetic", "kind_of_order_is_decided_in_this_method": false}, "notes_on_the_results": {"notes": ["Both edges belong to the minority spin.", "The conduction bands are as low at the zone-boundary point k = (0.5, 0, 0), to within 0.01 eV.", "HSE06 with spin–orbit coupling isn't set up here for magnets. The change that the coupling makes in r²SCAN would leave a gap of 6.47 eV, but what it does to this partly filled shell there needn't hold in HSE06.", "The remaining notes are on the crystal's structure and ground state.", "The magnetic order is undecided, since the lowest states are too close to rank with confidence."]}, "run_times": {"this_property": ["HSE06 single point with band energies (20 atoms, 24 k-points, bands at 6 k-points, spin-polarised): 14 min on 16 vCPUs (Intel Xeon)."]}}